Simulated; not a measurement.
{"formula": "CaZn2TcN4", "space_group": "Pmn2_1", "property": "band gap", "method": {"name": "HSE06, without phonons or spin–orbit coupling", "program": "dft", "known_error": "In our one test on a magnet of a 4d or 5d metal HSE06's gap was about 2 eV wider than the measured one, and in 44 magnetic insulators of 3d metals it missed by 0.7 eV on average."}, "notes": ["Whether the gap is direct is judged in the zone of the magnetic cell, which is twice as large as the crystal's primitive cell and folds its bands.", "An atomic sphere holds only a third to three quarters of a 4d or 5d ion's spin.", "The remaining notes are on the crystal's structure and ground state.", "r²SCAN can choose the wrong magnetic order, or give one to a crystal that really has none."], "caution": "Some of these results are doubtful; see the notes after them.", "structure": {"cell": {"a": 7.113, "b": 5.572, "c": 5.352}, "sites": [["Ca", "2a", 0, 0.1892, 0], ["Zn", "4b", 0.2473, 0.3196, 0.4845], ["Tc", "2a", 0, 0.8075, 0.4779], ["N", "2a", 0, 0.1367, 0.546], ["N", "2a", 0, 0.779, 0.1337], ["N", "4b", 0.2068, 0.6581, 0.6123]], "relaxed_in": "r²SCAN", "starting_structure": "a calculated one from the Alexandria database"}, "values": {"band_gap_eV": 1.44, "gap_type": "indirect", "least_direct_gap_eV": 1.51, "sizes_of_the_largest_moments_within_atomic_spheres_μB": {"Tc": 0.45}}, "ground_state": {"method": "r²SCAN", "program": "dft", "energy_above_hull_meV_per_atom": 0, "band_gap_eV": 0.45, "magnetic_order": "antiferromagnetic"}, "notes_on_the_results": {"notes": ["HSE06 can hold up moments and open a false gap in a compound of a 4d or 5d metal that is really a metal, as many ruthenates and molybdates are."]}, "run_times": {"this_property": ["HSE06 single point with band energies (32 atoms, 16 k-points, bands at 5 k-points, spin-polarised): 3.2 min on 16 vCPUs (Intel Xeon)."]}}